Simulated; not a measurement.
{"formula": "FeRhTeO6", "space_group": "P4_2nm", "property": "piezoelectric response", "method": {"name": "r²SCAN+U (U = 2.5 eV on Fe), from the Berry phases and stresses of strained cells, the Born charges and the vibrations at Γ, at 0 K, with those charges from Berry phases, and with the electronic permittivity in HSE06, in its magnetic order and averaged over that order's domains", "program": "dft", "known_error": "In our tests of r²SCAN on three crystals like wurtzite, d₃₃ was 2 to 20% from the measured one, and a soft crystal's coefficients, or those whose electrons' and atoms' parts largely cancel, can be much further off; none of those tests was on a magnet."}, "notes": ["Perturbation theory here doesn't take r²SCAN with spin, so the electronic permittivity, on which k² and g rest in part, is HSE06's. In our tests HSE06's electronic permittivity was 5% below the measured one in MnO, and 7 to 25% below PBEsol+U's in four oxides.", "The coefficients are the independent ones of one structural domain, in Voigt's notation, with x along a and y in the plane of a and b. e is for a held strain, and d for a free crystal. Both change sign in the inverted crystal.", "The values leave out spin–orbit coupling.", "The remaining notes are on the crystal's structure and ground state.", "In our tests on oxides, the gap in r²SCAN with a U missed measured ones by 0.5 eV on average, and was about as often too wide as too narrow.", "r²SCAN+U can choose the wrong magnetic order, or give one to a crystal that really has none."], "values": {"largest_longitudinal_e_C_per_m2": 0.51, "largest_longitudinal_d_pC_per_N": 2.1, "largest_shear_d_pC_per_N": 3.5, "size_of_hydrostatic_d_pC_per_N": 0.8, "largest_longitudinal_g_mV_m_per_N": 18.8, "largest_thickness_coupling_k2_percent": 0.5, "largest_shear_thickness_coupling_k2_percent": 1.4, "largest_clamped_film_e31f_C_per_m2": 0.56, "largest_harvesting_figure_GPa": 2.7, "e_C_per_m2": {"e15": 0.34, "e31": 0.34, "e33": -0.51}, "d_pC_per_N": {"d15": 3.4, "d31": 1.4, "d33": -2.1}, "elastic_constants_GPa": {"C11": 263, "C12": 200, "C13": 156, "C33": 450, "C44": 99.6, "C66": 202}}, "structure": {"cell": {"a": 4.616, "c": 9.185}, "sites": [["Fe", "2a", 0, 0, 0], ["Rh", "2a", 0, 0, 0.33], ["Te", "2a", 0, 0, 0.6652], ["O", "4c", 0.1901, 0.1901, 0.8272], ["O", "4c", 0.1917, 0.1917, 0.503], ["O", "4c", 0.2019, 0.2019, 0.1613]], "relaxed_in": "r²SCAN+U (U = 2.5 eV on Fe)", "starting_structure": "a calculated one from the Alexandria database"}, "ground_state": {"method": "r²SCAN+U", "program": "dft", "energy_above_hull_meV_per_atom": 0, "magnetic_order": "antiferromagnetic"}, "notes_on_the_results": {"notes": ["The longitudinal e is largest in size along c, at −0.51 C/m². Of that, −0.03 comes from the electrons with the atoms held, and −0.48 from the atoms' shifts, to which the vibration at 299 cm⁻¹ (56% Fe and 39% Rh, by kinetic energy) gives −0.51.", "A plate's most nearly longitudinal thickness vibration has a coupling k² of up to 0.5%, with the plate's normal along c. Along it, the static permittivity with the cell held is 12.7, and the stiffness against stretching is 450 GPa. A shear thickness vibration's k² is up to 1.4%, with the normal along (x, y, z) = (0.56, 0.00, 0.83). Its motion is along (x, y, z) = (0.90, 0.00, −0.43), with an e of 0.39 C/m² in size and a stiffness at zero field of 93.9 GPa. The static permittivity along that normal is 12.7.", "In a film that its substrate holds in the plane, the transverse coefficient e₃₁,f, which is the charge on its faces for a stretch in the plane, is up to 0.56 C/m² in size, with the film's normal along (x, y, z) = (0.89, 0.00, 0.45). With that normal, e₃₁,f is −0.56 C/m² for a stretch along (x, y, z) = (−0.45, 0.00, 0.89), against −0.05 for one across that. Of the −0.56, −0.01 comes from the electrons with the atoms held, and −0.55 from the atoms' shifts, to which the vibration at 570 cm⁻¹ (94% O, by kinetic energy) gives −0.45. The harvesting figure e₃₁,f²/ε is up to 2.7 GPa, with the normal along (x, y, z) = (0.89, 0.00, 0.45), where the film's relative permittivity is 12.8.", "In size, the largest longitudinal d is 2.1 pC/N, along c. The largest voltage coefficient g of a plate with electrodes on its faces, which is d over the free crystal's permittivity, both along its normal, is 18.8 mV m/N, along c. The largest shear coefficient of any cut is 3.5 pC/N in size, with the field along any direction 30° from c, and the shear in a plane that contains the field. The hydrostatic coefficient, which is the polarisation that an equal pressure on all sides gives, is 0.8 pC/N in size. For a field along the polar axis, in whichever sense gives the larger result, the least of the three principal strain coefficients is −1.5 pC/N.", "A comparison in PBEsol, with a U of 3.5 eV on Fe, on the crystal relaxed again, gave no result. In PBEsol+U the least direct gap is only 0.29 eV, under our limit of 0.3 eV, below which the response to a field may not be converged. That relaxation, and any run in PBEsol with phonons or Berry phases, count in this record's times, but not in its values."]}, "run_times": {"this_property": ["r²SCAN+U finite-difference Γ-point phonons with their ground state (36 atoms, 72 k-points, spin-polarised): 37 min on 16 vCPUs (AMD EPYC).", "r²SCAN+U single point with Berry-phase polarisation, 64 runs (36 atoms, spin-polarised): from 39 s (112 k-points) to 2.4 min (128 k-points) on 16 vCPUs (AMD EPYC), summing to 1.8 h.", "HSE06 single point (36 atoms, 24 k-points, spin-polarised): 99 s on 16 vCPUs (AMD EPYC).", "HSE06 DFPT permittivity and Born charges with their ground state (36 atoms, 24 k-points, further k-points of its own for the field's response, spin-polarised): 13 min on 32 vCPUs (AMD EPYC).", "PBEsol+U single point (36 atoms, 24 k-points, spin-polarised): 30 s on 4 vCPUs (AMD EPYC).", "PBEsol+U single point, 2 runs (36 atoms, 96 k-points, spin-polarised): 34 to 36 s each on 16 vCPUs (AMD EPYC).", "PBEsol+U relaxation (36 atoms, 60 k-points, spin-polarised, 7 steps): 47 s on 16 vCPUs (AMD EPYC).", "PBEsol+U single point with band energies, 2 runs (36 atoms, 96 k-points, spin-polarised): 35 s (bands at 5 k-points) and 96 s (bands at 86 k-points) on 16 vCPUs (AMD EPYC).", "Together these used 48 vCPU-hours."]}}